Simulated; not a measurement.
{"formula": "KPbRhO4", "space_group": "Imma", "property": "effective masses", "method": {"name": "r²SCAN without spin–orbit coupling or phonons, as the bare bands' conductivity masses, averaged over each edge's carriers at 300 K", "program": "The DFT code and BoltzTraP2 26.3.1", "known_error": "We have no test on the edges of a gap that may lie between d levels, whose masses depend strongly on the functional."}, "notes": ["A carrier's mass is the harmonic mean over directions.", "The distance to the next band is the least at one k-point, among the states within 0.1 eV of the edge.", "Coordinates of k are in the reciprocal axes of the conventional cell."], "caution": "Some of these results are doubtful; see the notes after them.", "values": {"electron_mass_mₑ": 0.64, "electron_masses_by_direction_mₑ": {"along b": 0.45, "along c": 0.75, "along a": 0.91}, "electron_density_of_states_mass_mₑ": 0.59, "effective_density_of_conduction_states_at_300_K_per_cm3": 1.1e+19, "conduction_bottom_at": "zone-boundary point k = (0, 0, 1)", "distance_to_the_next_conduction_band_eV": 0.67, "hole_mass_mₑ": 2.2, "hole_masses_by_direction_mₑ": {"along c": 1.4, "along b": 2.3, "along a": 5.1}, "hole_density_of_states_mass_mₑ": 9.4, "effective_density_of_valence_states_at_300_K_per_cm3": 7.3e+20, "valence_top_at": "zone-boundary point k = (0, 0.5, 0.5)", "distance_to_the_next_valence_band_eV": 0.0}, "structure": {"cell": {"a": 6.336, "b": 7.032, "c": 9.441}, "sites": [["K", "4e", 0, 0.25, 0.6455], ["Pb", "4a", 0, 0, 0], ["Rh", "4c", 0.25, 0.25, 0.25], ["O", "8h", 0, 0.0678, 0.2381], ["O", "8i", 0.2301, 0.25, 0.0373]], "relaxed_in": "r²SCAN", "starting_structure": "a calculated one from the Alexandria database"}, "ground_state": {"method": "r²SCAN", "program": "dft", "energy_above_hull_meV_per_atom": 70, "magnetic_order": "none"}, "notes_on_the_results": {"notes": ["The gap of these bands, 0.75 eV, is well under HSE06's with spin–orbit coupling, 1.57, but HSE06 can overstate the gaps of such compounds, so either may be the nearer.", "The remaining notes are on the crystal's structure and ground state.", "In our tests on compounds of Rh, Ir, Pd, Pt or Au with oxygen or a halogen, so narrow a gap in r²SCAN was typically 45 to 65% narrower than HSE06's, which may itself be too wide."]}, "run_times": {"this_property": ["r²SCAN single point with band energies, 6 runs (14 atoms, 5×5×5 k-mesh): from 12 s (bands at 54 k-points) to 25 s (bands at 281 k-points) on 16 vCPUs (Intel Xeon), summing to 1.7 min.", "BoltzTraP2, band interpolation and Boltzmann transport (14 atoms, 5 bands, 734 irreducible k-points): 29 s on 4 vCPUs (Intel Xeon).", "Together these used 30 vCPU-minutes."]}}